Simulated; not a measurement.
{"formula": "CrSbSe3", "space_group": "Pnma", "property": "surface energy and band edges", "of": {"face": "(0 0 1)", "termination": "Se, with Sb at 0.73 Å beneath it as cut"}, "method": {"name": "r²SCAN+rVV10 on a slab, with HSE06 for the band edges that are marked so", "program": "dft", "known_error": "Magnets with a gap are untested, and on ten faces of other crystals ionisation energies were on average 0.8 eV too low in r²SCAN and 0.4 eV off in HSE06, and up to 1.7 and 1.1 too low."}, "notes": ["The slab was started in the crystal's magnetic order, and no other was tried at the face.", "Layers, chains or molecules can stay where the learned potential left them, with forces under the limit, so the outer atoms' moves are unsure.", "The moments are sizes, for each element's outermost atoms, however deep those lie. Each is within a sphere whose radius is about 0.4 of its atom's shortest bond, so a change in that bond at the face changes the value by that alone.", "The cut breaks only long contacts, 5.7 Sb–Se (3.14 Å) per nm², for the two new faces together.", "The slab's atoms weren't shaken in DFT, so any distortion that orders the orbitals at the face may have been missed. In our tests with a U on six faces whose ions have a choice of orbitals, shaking lowered two surface energies, by 12 and 23%.", "The slab is bare and stoichiometric. A learned potential (PET-OMat) chose its cut and starting positions, from which r²SCAN+rVV10 relaxed it, with its middle held. A reconstruction may have been missed.", "The values leave out spin–orbit coupling.", "The remaining notes are on the crystal's structure and ground state.", "Without a U, the gap in r²SCAN+rVV10 of a compound with moments on an open d shell can be several times too narrow.", "r²SCAN+rVV10 can choose the wrong magnetic order, or give one to a crystal that really has none."], "caution": "Some of these results are doubtful; see the notes after them.", "structure": {"cell": {"a": 9.248, "b": 3.802, "c": 13.365}, "sites": [["Cr", "4c", 0.1568, 0.25, 0.0442], ["Sb", "4c", 0.0295, 0.25, 0.6583], ["Se", "4c", 0.1729, 0.25, 0.4837], ["Se", "4c", 0.286, 0.25, 0.2128], ["Se", "4c", 0.4991, 0.25, 0.6076]], "relaxed_in": "r²SCAN+rVV10", "starting_structure": "a calculated one from the Materials Project", "slab": {"atoms": 40, "thickness_A": 26.7, "surface_cell": {"a": 3.8, "b": 9.25, "gamma": 90.0}}}, "values": {"surface_energy_J_per_m2": 0.28, "ionisation_energy_eV": 5.21, "electron_affinity_eV": 4.35, "ionisation_energy_hse06_eV": 5.4, "electron_affinity_hse06_eV": 4.16, "gap_at_face_eV": 0.86, "tensile_surface_stress_averaged_over_directions_N_per_m": 0.3, "outer_atoms_move_out_from_slab_middle_A": {"Se": 0.07}, "moment_within_spheres_of_topmost_atoms_μB": {"Cr": 2.96}, "their_moment_within_spheres_in_the_crystal_μB": {"Cr": 2.91}}, "ground_state": {"method": "r²SCAN+rVV10", "program": "dft", "energy_above_hull_meV_per_atom": 0, "magnetic_order": "ferromagnetic"}, "notes_on_the_results": {"notes": ["Those differ slightly, which adds to the error of any difference between the runs, and can by itself fail a check."]}, "run_times": {"this_property": ["The learned potential PET-OMat, first guess at the structure, which DFT may not use (20 atoms): 10 s on 4 vCPUs (AMD EPYC).", "The learned potential PET-OMat, screening and relaxations of candidate slabs, 4 runs: from 63 s (at most 96 atoms, 1 face) to 5.6 min (at most 96 atoms, 13 faces) on 16 vCPUs, summing to 11 min.", "r²SCAN+rVV10 relaxation in a fixed cell, 6 runs (spin-polarised, cell with vacuum): from 41 s (20 atoms, 18 k-points, 6 steps) to 3.6 min (60 atoms, 12 k-points, 5 steps) on 16 vCPUs (AMD EPYC), summing to 12 min.", "r²SCAN+rVV10 single point, 11 runs (spin-polarised): from 20 s (40 atoms, 5 k-points, cell with vacuum) to 3.6 min (60 atoms, 16 k-points, cell with vacuum) on 16 vCPUs, summing to 16 min.", "r²SCAN+rVV10 single point (20 atoms, 10 k-points, spin-polarised, cell with vacuum): 39 s on 4 vCPUs (AMD EPYC).", "r²SCAN+rVV10 single point with band energies, 4 runs (spin-polarised): from 12 s (20 atoms, 48 k-points, bands at 1 k-point) to 6.1 min (60 atoms, 24 k-points, bands at 21 k-points, cell with vacuum) on 16 vCPUs (AMD EPYC), summing to 13 min.", "r²SCAN+rVV10 single point with band energies (20 atoms, 24 k-points, bands at 1 k-point, spin-polarised): 39 s on 4 vCPUs (AMD EPYC).", "HSE06 single point with band energies (20 atoms, 24 k-points, bands at 5 k-points, spin-polarised): 2.8 min on 32 vCPUs (Intel Xeon).", "PBEsol+U single point (20 atoms, 6 k-points, spin-polarised): 15 s on 4 vCPUs (AMD EPYC).", "HSE06 single point (20 atoms, 24 k-points, spin-polarised): 4.5 min on 32 vCPUs (AMD EPYC).", "HSE06 single point, 3 runs (spin-polarised, cell with vacuum): from 1.9 min (20 atoms, 10 k-points) to 11 min (40 atoms, 10 k-points) on 16 vCPUs (AMD EPYC), summing to 17 min.", "Together these used 22 vCPU-hours.", "These runs were for 3 cuts of its faces together."]}}